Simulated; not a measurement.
{"formula": "Y3Cu2Ge3", "space_group": "Cmcm", "property": "plasma frequency and Fermi velocity", "method": {"name": "r²SCAN", "program": "The DFT code and BoltzTraP2 26.3.1", "known_error": "In our tests on 28 metals, its plasma frequencies missed the measured ones by 13% in the median and were mostly too high, most of all in the magnets Fe and FeSn, at 1.7 and 2.6 times the measured."}, "notes": ["BoltzTraP2 interpolated the bands from 836 irreducible k-points. The sums over the Fermi surface are at 300 K, without spin–orbit coupling. The plasma frequency is Drude's, unscreened. All electrons are taken to have one mean free path λ, which isn't calculated. Correlations that make electrons heavier are left out.", "These are the figures of the magnetic order that is given, and can change much with that order.", "The remaining notes are on the crystal's structure and ground state.", "r²SCAN can give a metal moments that are too large, or that the real one lacks, and can choose the wrong order."], "caution": "The crystal's structure or ground state is in some doubt; see the notes after the results.", "structure": {"cell": {"a": 4.2, "b": 10.563, "c": 14.114}, "sites": [["Y", "4c", 0, 0.1316, 0.25], ["Y", "8f", 0, 0.4156, 0.1129], ["Cu", "8f", 0, 0.2886, 0.5919], ["Ge", "4c", 0, 0.8337, 0.25], ["Ge", "8f", 0, 0.1134, 0.0413]], "relaxed_in": "r²SCAN", "starting_structure": "a calculated one from the Alexandria database"}, "values": {"plasma_frequency_eV": 2.6, "rms_fermi_velocity_1e5_m_per_s": 3.77, "resistivity_times_mean_free_path_1e-16_ohm_m2": 29.2, "lowest_plasma_frequency_eV": 2.56, "highest_plasma_frequency_eV": 2.63, "resistivity_times_mean_free_path_along_best_axis_1e-16_ohm_m2": 28.3, "resistivity_times_mean_free_path_along_worst_axis_1e-16_ohm_m2": 30.5, "spin_polarisation_of_current_percent": 27}, "ground_state": {"method": "r²SCAN", "program": "dft", "energy_above_hull_meV_per_atom": 52, "magnetic_order": "ferromagnetic", "kind_of_order_is_decided_in_this_method": false}, "notes_on_the_results": {"notes": ["The plasma frequency is 2.63 eV along b, 2.62 along a and 2.56 along c, with a root mean square of 2.60.", "The resistivity times λ is 28.3 × 10⁻¹⁶ Ω m² along c, 28.8 along a and 30.5 along b, with a harmonic mean of 29.2.", "The mean plasma frequency is 2.08 eV for the majority spin and 1.57 eV for the minority spin, which add in squares. In these sums the two spins have 0.22 and 0.13 states per eV and atom, with root-mean-square velocities of 3.79 and 3.73 × 10⁵ m/s. With one relaxation time, the current's spin polarisation is 27%, in favour of the majority spin.", "The remaining notes are on the crystal's structure and ground state.", "The magnetic order is undecided, since the lowest states are too close to rank with confidence."]}, "run_times": {"this_property": ["r²SCAN single point with band energies, 8 runs (16 atoms, 288 k-points, spin-polarised): from 48 s (bands at 147 k-points) to 2.5 min (bands at 320 k-points) on 16 vCPUs (Intel Xeon), summing to 14 min.", "BoltzTraP2, band interpolation and Boltzmann transport, 4 runs (16 atoms, 15 bands): from 4 s (60 irreducible k-points) to 8 s (836 irreducible k-points) on 4 vCPUs (Intel Xeon), summing to 22 s.", "Together these used 3.6 vCPU-hours."]}}